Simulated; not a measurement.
{"formula": "ScNbNi2Sn2", "space_group": "R3m", "property": "orbital make-up of the electronic states", "method": {"name": "r²SCAN, with Löwdin's projections of the states", "program": "our DFT code", "known_error": "In our tests on 61 crystals, our DFT code and VASP agreed within 0.05 eV on a centre and 1 point on a share nine times in ten, but another choice of orbitals often changes a share by 10 to 60% of itself, and typically moves a centre by 0.1 eV, or by 0.3 for an early metal's d and 0.7 for a metal's p."}, "notes": ["Our DFT code projects the states on free atoms' orbitals, made orthogonal by Löwdin's method, and our own script averages over energy, so counts and shares are approximate.", "A shell's centre is the mean energy of the middle 80% of its filled states, over all its element's atoms, and its marks are the means around their 10% and 90% points. Its count includes its share of the bonds, so a formally empty shell has one too.", "Energies are from the valence-band top, and states are counted down to −12 eV, or −17 for Sc 3d, Nb 4d, Sn 5s and Sn 5p. A shell may have gaps between its marks, so its centre is a mean and needn't be a level. Weight in a distant band can pull a mark far out, and the centre too.", "The shares of the highest filled and the lowest empty state are means over any states that are degenerate with them. Those within 0.3 eV can differ, since a flatter band nearby can outweigh that state.", "The rest of the states lies in shells that aren't named, such as most elements' outer s, or in no orbital, as between the atoms. Most metals' empty p shells aren't projected on, so their neighbours' counts and shares take in part of that weight.", "The d shell of Sc is wide enough to take in part of the neighbours' states, so its weight in the filled states can be too high.", "These states are calculated without spin–orbit coupling, which would split Sn 5p.", "The remaining notes are on the crystal's structure and ground state.", "In an intermetallic compound, boride, carbide or silicide of a transition metal, the gap in r²SCAN can be too wide as well as too narrow."], "values": {"filled_shells": {"Sc 3d": {"electrons_per_atom": 1.9, "centre_eV": -1.78, "lower_mark_eV": -5.2, "upper_mark_eV": -0.4}, "Nb 4d": {"electrons_per_atom": 4.3, "centre_eV": -2.21, "lower_mark_eV": -5.1, "upper_mark_eV": -0.6}, "Ni 3d": {"electrons_per_atom": 8.8, "centre_eV": -2.17, "lower_mark_eV": -3.2, "upper_mark_eV": -1.1}, "Sn 5s": {"electrons_per_atom": 1.4, "centre_eV": -7.78, "lower_mark_eV": -8.9, "upper_mark_eV": -4.4}, "Sn 5p": {"electrons_per_atom": 3.1, "centre_eV": -2.65, "lower_mark_eV": -4.6, "upper_mark_eV": -0.7}}, "shares_within_0.3_eV_of_the_valence_band_top_percent": {"Nb 4d": 31, "Sc 3d": 29, "Ni 3d": 18, "Sn 5p": 16, "the rest": 6}, "shares_within_0.3_eV_of_the_conduction_band_bottom_percent": {"Ni 3d": 35, "Nb 4d": 33, "Sc 3d": 14, "Sn 5p": 14, "Sn 5s": 1, "the rest": 3}, "shares_of_the_highest_filled_state_percent": {"Sc 3d": 36, "Nb 4d": 27, "Sn 5p": 16, "Ni 3d": 15, "the rest": 6}, "shares_of_the_lowest_empty_state_percent": {"Ni 3d": 41, "Nb 4d": 26, "Sc 3d": 17, "Sn 5p": 15, "the rest": 2}}, "structure": {"cell": {"a": 4.255, "c": 20.932}, "sites": [["Sc", "3a", 0, 0, 0], ["Nb", "3a", 0, 0, 0.4976], ["Ni", "3a", 0, 0, 0.3787], ["Ni", "3a", 0, 0, 0.8703], ["Sn", "3a", 0, 0, 0.2492], ["Sn", "3a", 0, 0, 0.7491]], "relaxed_in": "r²SCAN", "starting_structure": "a calculated one from the Materials Project"}, "ground_state": {"method": "r²SCAN", "program": "our DFT code", "energy_above_hull_meV_per_atom": 0, "magnetic_order": "none"}, "run_times": {"this_property": ["Our DFT code, r²SCAN single point with density of states (6 atoms, 8×8×8 k-mesh, 15×15×15 k-mesh for the density of states): 24 s on 16 vCPUs (AMD EPYC)."]}}